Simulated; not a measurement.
{"material": "amorphous Sc₀.₆Ta₀.₄O₁.₉ on 4H-SiC", "family": "amorphous insulators on GaN and silicon carbide", "design": {"channel": "4H-SiC", "host": "Sc", "guest": "Ta", "share": 0.4, "nitrogen": 0}, "what": "one periodic stack of amorphous Sc₀.₆Ta₀.₄O₁.₉ and 4H-SiC(0001), with two interfaces", "formula": "Sc19Ta13C120H24O73Si120", "method": "Quenched from the melt with the learned potential PET-MAD, and partly relaxed in r²SCAN with the channel's inner planes held. The barriers use this stack's line-up, HSE06 edges for the channel, and dielectric-dependent PBE0 edges for the vibrating glass. The channel is two mirrored halves, whose backs are capped with hydrogen and face each other across a gap.", "check_against_measurements": {"summary": "Barriers for holes were compared with 18 photoemission values from three groups, mostly of simple oxides on GaN. A change of insulator within one group's values was 0.63 eV off, against 1.03 eV for predicting no change, but among the metal oxides alone it was hardly better than predicting no change. Barriers for electrons failed the same check (1.6 eV off, no better than no change), and oxynitrides, the interface's own dipole and the other properties are unchecked.", "properties": {"barrier for holes": {"bar": "missed, with an error in a change of 0.63 eV, where 0.5 was allowed and predicting no change gives 1.03", "least_change_taken_as_resolved": "0.65 eV"}}, "failed": {"barrier for electrons": "an error in a change of 1.63 eV, against a bar of 0.50 and 1.60 for predicting no change"}}, "known_limit": "Against 12 measured cases on GaN and SiC, ten of this method's conduction edges were within about 0.8 eV, as often high as low. MgO's was about 3 eV too low, and that of an oxide of Al and Ti 1.5 eV too high. So a change in the barrier for electrons between insulators was no better than predicting none.", "caveats": ["By our own rule, a cell is partly crystallised if its cations' strongest Bragg peak is over half a perfect crystal's. Glassy ones have 0.15 to 0.4 of it, and some lie between.", "The hybrid's gaps of these glasses can miss those of real films by about 2 eV either way. Silica's is 9.9 eV against a measured 8.9 (Afanas'ev and Stesmans, 2000), and MgO's barriers on GaN are 2.3 eV for holes and 0.1 for electrons, against a measured 1.2 and 2.8 (Supardan and colleagues, 2019)."], "quench_ps": 13.8, "partly_crystallised": false, "strongest_bragg_peak_of_the_cations": 0.452, "barriers_ev": {"electrons": 0.885, "holes": 1.751}, "r2scan_gap_at_one_k_point_ev": 2.942, "largest_force_left_ev_angstrom": 0.086, "structure_from_learned_potential": {"lattice_angstrom": [[9.228, 5.328, 0.0], [-9.228, 5.328, 0.0], [0.0, 0.0, 44.557]], "sites_fractional": [["Si", 0.9972, 0.498, 0.6141], ["Si", 0.168, 0.8345, 0.6161], ["Si", 0.9979, 0.9978, 0.617], ["Si", 0.1643, 0.3343, 0.6166], ["Si", 0.3268, 0.6641, 0.6153], ["Si", 0.334, 0.1689, 0.6178], ["Si", 0.4989, 0.5015, 0.6148], ["Si", 0.6627, 0.8288, 0.6148], ["Si", 0.4984, 0.9994, 0.6147], ["Si", 0.6677, 0.334, 0.6141], ["Si", 0.8311, 0.6636, 0.614], ["Si", 0.8305, 0.1654, 0.6154], ["C", 0.1632, 0.6666, 0.6008], ["C", 0.3326, 0.0025, 0.6018], ["C", 0.1657, 0.1664, 0.6032], ["C", 0.3307, 0.4991, 0.6014], ["C", 0.4968, 0.8309, 0.6014], ["C", 0.4983, 0.3334, 0.6019], ["C", 0.6651, 0.6658, 0.6005], ["C", 0.8314, 0.9976, 0.6021], ["C", 0.6651, 0.1654, 0.6007], ["C", 0.8333, 0.4992, 0.5997], ["C", 0.0001, 0.8336, 0.6021], ["C", 0.9983, 0.3315, 0.6013], ["Si", 0.1658, 0.6669, 0.5585], ["Si", 0.3332, 0.0008, 0.559], ["Si", 0.1666, 0.1664, 0.5596], ["Si", 0.3324, 0.4997, 0.5588], ["Si", 0.4993, 0.8327, 0.5586], ["Si", 0.4991, 0.3329, 0.559], ["Si", 0.6661, 0.6665, 0.5583], ["Si", 0.8332, 0.9994, 0.559], ["Si", 0.6667, 0.1666, 0.5585], ["Si", 0.8335, 0.5, 0.558], ["Si", 0.0004, 0.8339, 0.5591], ["Si", 0.9999, 0.333, 0.5587], ["C", 0.1667, 0.5, 0.5445], ["C", 0.3333, 0.8333, 0.5445], ["C", 0.1667, 1.0, 0.5445], ["C", 0.3333, 0.3333, 0.5445], ["C", 0.5, 0.6667, 0.5445], ["C", 0.5, 0.1667, 0.5445], ["C", 0.6667, 0.5, 0.5445], ["C", 0.8333, 0.8333, 0.5445], ["C", 0.6667, 1.0, 0.5445], ["C", 0.8333, 0.3333, 0.5445], ["C", 0.0, 0.6667, 0.5445], ["C", 0.0, 0.1667, 0.5445], ["Si", 0.1667, 0.5, 0.502], ["Si", 0.3333, 0.8333, 0.502], ["Si", 0.1667, 1.0, 0.502], ["Si", 0.3333, 0.3333, 0.502], ["Si", 0.5, 0.6667, 0.502], ["Si", 0.5, 0.1667, 0.502], ["Si", 0.6667, 0.5, 0.502], ["Si", 0.8333, 0.8333, 0.502], ["Si", 0.6667, 1.0, 0.502], ["Si", 0.8333, 0.3333, 0.502], ["Si", 0.0, 0.6667, 0.502], ["Si", 0.0, 0.1667, 0.502], ["C", 0.1667, 0.6667, 0.4879], ["C", 0.3333, 0.0, 0.4879], ["C", 0.1667, 0.1667, 0.4879], ["C", 0.3333, 0.5, 0.4879], ["C", 0.5, 0.8333, 0.4879], ["C", 0.5, 0.3333, 0.4879], ["C", 0.6667, 0.6667, 0.4879], ["C", 0.8333, 0.0, 0.4879], ["C", 0.6667, 0.1667, 0.4879], ["C", 0.8333, 0.5, 0.4879], ["C", 0.0, 0.8333, 0.4879], ["C", 0.0, 0.3333, 0.4879], ["Si", 0.1667, 0.6667, 0.4455], ["Si", 0.3333, 0.0, 0.4455], ["Si", 0.1667, 0.1667, 0.4455], ["Si", 0.3333, 0.5, 0.4455], ["Si", 0.5, 0.8333, 0.4455], ["Si", 0.5, 0.3333, 0.4455], ["Si", 0.6667, 0.6667, 0.4455], ["Si", 0.8333, 0.0, 0.4455], ["Si", 0.6667, 0.1667, 0.4455], ["Si", 0.8333, 0.5, 0.4455], ["Si", 0.0, 0.8333, 0.4455], ["Si", 0.0, 0.3333, 0.4455], ["C", 1.0, 0.5, 0.4315], ["C", 0.1667, 0.8333, 0.4315], ["C", 0.0, 0.0, 0.4315], ["C", 0.1667, 0.3333, 0.4315], ["C", 0.3333, 0.6667, 0.4315], ["C", 0.3333, 0.1667, 0.4315], ["C", 0.5, 0.5, 0.4315], ["C", 0.6667, 0.8333, 0.4315], ["C", 0.5, 1.0, 0.4315], ["C", 0.6667, 0.3333, 0.4315], ["C", 0.8333, 0.6667, 0.4315], ["C", 0.8333, 0.1667, 0.4315], ["Si", 1.0, 0.5, 0.389], ["Si", 0.1667, 0.8333, 0.389], ["Si", 0.0, 0.0, 0.389], ["Si", 0.1667, 0.3333, 0.389], ["Si", 0.3333, 0.6667, 0.389], ["Si", 0.3333, 0.1667, 0.389], ["Si", 0.5, 0.5, 0.389], ["Si", 0.6667, 0.8333, 0.389], ["Si", 0.5, 1.0, 0.389], ["Si", 0.6667, 0.3333, 0.389], ["Si", 0.8333, 0.6667, 0.389], ["Si", 0.8333, 0.1667, 0.389], ["C", 0.1667, 0.6667, 0.3748], ["C", 0.3333, 0.0, 0.3748], ["C", 0.1667, 0.1667, 0.3748], ["C", 0.3333, 0.5, 0.3748], ["C", 0.5, 0.8333, 0.3748], ["C", 0.5, 0.3333, 0.3748], ["C", 0.6667, 0.6667, 0.3748], ["C", 0.8333, 0.0, 0.3748], ["C", 0.6667, 0.1667, 0.3748], ["C", 0.8333, 0.5, 0.3748], ["C", 0.0, 0.8333, 0.3748], ["C", 0.0, 0.3333, 0.3748], ["H", 0.1667, 0.6667, 0.3508], ["H", 0.3333, 0.0, 0.3508], ["H", 0.1667, 0.1667, 0.3508], ["H", 0.3333, 0.5, 0.3508], ["H", 0.5, 0.8333, 0.3508], ["H", 0.5, 0.3333, 0.3508], ["H", 0.6667, 0.6667, 0.3508], ["H", 0.8333, 0.0, 0.3508], ["H", 0.6667, 0.1667, 0.3508], ["H", 0.8333, 0.5, 0.3508], ["H", 0.0, 0.8333, 0.3508], ["H", 0.0, 0.3333, 0.3508], ["Si", 0.9996, 0.5027, 0.0008], ["Si", 0.169, 0.836, 1.0], ["Si", 0.0045, 0.0065, 0.0007], ["Si", 0.1708, 0.3335, 0.9993], ["Si", 0.3321, 0.6671, 0.9985], ["Si", 0.3421, 0.1696, 0.9989], ["Si", 0.5032, 0.5063, 0.9991], ["Si", 0.6703, 0.8368, 0.0009], ["Si", 0.5044, 0.0016, 0.9993], ["Si", 0.6698, 0.336, 0.9991], ["Si", 0.8337, 0.6729, 0.9994], ["Si", 0.8368, 0.1718, 0.0011], ["C", 0.1675, 0.6687, 0.0137], ["C", 0.3373, 0.0016, 0.0135], ["C", 0.1735, 0.1696, 0.0136], ["C", 0.334, 0.5021, 0.0132], ["C", 0.5001, 0.8336, 0.0133], ["C", 0.5039, 0.3379, 0.0131], ["C", 0.6686, 0.6702, 0.0146], ["C", 0.8367, 0.0046, 0.0144], ["C", 0.6684, 0.169, 0.0142], ["C", 0.8334, 0.504, 0.0136], ["C", 0.0026, 0.8375, 0.0137], ["C", 0.0045, 0.3368, 0.014], ["Si", 0.1669, 0.667, 0.0563], ["Si", 0.3342, 0.0005, 0.0562], ["Si", 0.1684, 0.1674, 0.0563], ["Si", 0.3334, 0.5005, 0.056], ["Si", 0.4996, 0.8331, 0.0561], ["Si", 0.5007, 0.3342, 0.056], ["Si", 0.6669, 0.667, 0.0566], ["Si", 0.8339, 0.0007, 0.0568], ["Si", 0.6666, 0.167, 0.0565], ["Si", 0.8328, 0.5006, 0.0563], ["Si", 0.0003, 0.8339, 0.0563], ["Si", 0.0011, 0.3341, 0.0565], ["C", 0.1667, 0.5, 0.0705], ["C", 0.3333, 0.8333, 0.0705], ["C", 0.1667, 1.0, 0.0705], ["C", 0.3333, 0.3333, 0.0705], ["C", 0.5, 0.6667, 0.0705], ["C", 0.5, 0.1667, 0.0705], ["C", 0.6667, 0.5, 0.0705], ["C", 0.8333, 0.8333, 0.0705], ["C", 0.6667, 1.0, 0.0705], ["C", 0.8333, 0.3333, 0.0705], ["C", 0.0, 0.6667, 0.0705], ["C", 0.0, 0.1667, 0.0705], ["Si", 0.1667, 0.5, 0.113], ["Si", 0.3333, 0.8333, 0.113], ["Si", 0.1667, 1.0, 0.113], ["Si", 0.3333, 0.3333, 0.113], ["Si", 0.5, 0.6667, 0.113], ["Si", 0.5, 0.1667, 0.113], ["Si", 0.6667, 0.5, 0.113], ["Si", 0.8333, 0.8333, 0.113], ["Si", 0.6667, 1.0, 0.113], ["Si", 0.8333, 0.3333, 0.113], ["Si", 0.0, 0.6667, 0.113], ["Si", 0.0, 0.1667, 0.113], ["C", 0.1667, 0.6667, 0.1272], ["C", 0.3333, 0.0, 0.1272], ["C", 0.1667, 0.1667, 0.1272], ["C", 0.3333, 0.5, 0.1272], ["C", 0.5, 0.8333, 0.1272], ["C", 0.5, 0.3333, 0.1272], ["C", 0.6667, 0.6667, 0.1272], ["C", 0.8333, 0.0, 0.1272], ["C", 0.6667, 0.1667, 0.1272], ["C", 0.8333, 0.5, 0.1272], ["C", 0.0, 0.8333, 0.1272], ["C", 0.0, 0.3333, 0.1272], ["Si", 0.1667, 0.6667, 0.1695], ["Si", 0.3333, 0.0, 0.1695], ["Si", 0.1667, 0.1667, 0.1695], ["Si", 0.3333, 0.5, 0.1695], ["Si", 0.5, 0.8333, 0.1695], ["Si", 0.5, 0.3333, 0.1695], ["Si", 0.6667, 0.6667, 0.1695], ["Si", 0.8333, 0.0, 0.1695], ["Si", 0.6667, 0.1667, 0.1695], ["Si", 0.8333, 0.5, 0.1695], ["Si", 0.0, 0.8333, 0.1695], ["Si", 0.0, 0.3333, 0.1695], ["C", 1.0, 0.5, 0.1835], ["C", 0.1667, 0.8333, 0.1835], ["C", 0.0, 0.0, 0.1835], ["C", 0.1667, 0.3333, 0.1835], ["C", 0.3333, 0.6667, 0.1835], ["C", 0.3333, 0.1667, 0.1835], ["C", 0.5, 0.5, 0.1835], ["C", 0.6667, 0.8333, 0.1835], ["C", 0.5, 1.0, 0.1835], ["C", 0.6667, 0.3333, 0.1835], ["C", 0.8333, 0.6667, 0.1835], ["C", 0.8333, 0.1667, 0.1835], ["Si", 1.0, 0.5, 0.226], ["Si", 0.1667, 0.8333, 0.226], ["Si", 0.0, 0.0, 0.226], ["Si", 0.1667, 0.3333, 0.226], ["Si", 0.3333, 0.6667, 0.226], ["Si", 0.3333, 0.1667, 0.226], ["Si", 0.5, 0.5, 0.226], ["Si", 0.6667, 0.8333, 0.226], ["Si", 0.5, 1.0, 0.226], ["Si", 0.6667, 0.3333, 0.226], ["Si", 0.8333, 0.6667, 0.226], ["Si", 0.8333, 0.1667, 0.226], ["C", 0.1667, 0.6667, 0.2402], ["C", 0.3333, 0.0, 0.2402], ["C", 0.1667, 0.1667, 0.2402], ["C", 0.3333, 0.5, 0.2402], ["C", 0.5, 0.8333, 0.2402], ["C", 0.5, 0.3333, 0.2402], ["C", 0.6667, 0.6667, 0.2402], ["C", 0.8333, 0.0, 0.2402], ["C", 0.6667, 0.1667, 0.2402], ["C", 0.8333, 0.5, 0.2402], ["C", 0.0, 0.8333, 0.2402], ["C", 0.0, 0.3333, 0.2402], ["H", 0.1667, 0.6667, 0.2642], ["H", 0.3333, 0.0, 0.2642], ["H", 0.1667, 0.1667, 0.2642], ["H", 0.3333, 0.5, 0.2642], ["H", 0.5, 0.8333, 0.2642], ["H", 0.5, 0.3333, 0.2642], ["H", 0.6667, 0.6667, 0.2642], ["H", 0.8333, 0.0, 0.2642], ["H", 0.6667, 0.1667, 0.2642], ["H", 0.8333, 0.5, 0.2642], ["H", 0.0, 0.8333, 0.2642], ["H", 0.0, 0.3333, 0.2642], ["O", 0.8449, 0.0853, 0.7047], ["O", 0.5595, 0.5564, 0.8569], ["O", 0.5821, 0.0427, 0.7665], ["Ta", 0.9722, 0.2297, 0.7897], ["O", 0.2446, 0.3152, 0.9029], ["O", 0.8177, 0.6466, 0.65], ["O", 0.6461, 0.48, 0.7992], ["O", 0.1668, 0.8346, 0.963], ["O", 0.0187, 0.1217, 0.7666], ["O", 0.3123, 0.547, 0.8375], ["O", 0.0389, 0.3597, 0.919], ["Sc", 0.7082, 0.2133, 0.7371], ["O", 0.1242, 0.1944, 0.7029], ["O", 0.8272, 0.3477, 0.701], ["Ta", 0.2793, 0.3794, 0.8144], ["O", 0.3937, 0.9994, 0.9115], ["Sc", 0.8752, 0.5958, 0.801], ["Sc", 0.0144, 0.852, 0.9379], ["O", 0.3407, 0.1754, 0.6557], ["O", 0.8391, 0.7568, 0.7912], ["O", 0.418, 0.5514, 0.7023], ["O", 0.6128, 0.3145, 0.7507], ["Sc", 0.4879, 0.7035, 0.8736], ["O", 0.9025, 0.6331, 0.8466], ["Ta", 0.1654, 0.6615, 0.6808], ["Ta", 0.807, 0.4948, 0.6791], ["O", 0.8018, 0.7965, 0.7009], ["O", 0.4695, 0.5517, 0.9076], ["O", 0.8998, 0.319, 0.7612], ["Ta", 0.5039, 0.1651, 0.9329], ["O", 0.8407, 0.1813, 0.9641], ["O", 0.4348, 0.5405, 0.787], ["Sc", 0.8511, 0.7415, 0.7457], ["O", 0.8389, 0.4546, 0.9043], ["O", 0.891, 0.0741, 0.9136], ["Ta", 0.6025, 0.9439, 0.8027], ["O", 0.3037, 0.7079, 0.7578], ["O", 0.1576, 0.4239, 0.7833], ["Sc", 0.6358, 0.6697, 0.8099], ["O", 0.0902, 0.7484, 0.9065], ["Sc", 0.6951, 0.9974, 0.9325], ["O", 0.7881, 0.1158, 0.8097], ["Ta", 0.9134, 0.6373, 0.8874], ["O", 0.6785, 0.8454, 0.9642], ["O", 0.0843, 0.2464, 0.8251], ["O", 0.3402, 0.2917, 0.8452], ["Sc", 0.3971, 0.9311, 0.7423], ["O", 0.3026, 0.8163, 0.7027], ["O", 0.1853, 0.839, 0.653], ["Ta", 0.8722, 0.344, 0.9348], ["O", 0.9936, 0.9911, 0.6544], ["O", 0.8274, 0.161, 0.6521], ["Sc", 0.2768, 0.5023, 0.9284], ["O", 0.8329, 0.6926, 0.9628], ["O", 0.3026, 0.6626, 0.9006], ["Ta", 0.0769, 0.1657, 0.9274], ["O", 0.4058, 0.8733, 0.8119], ["O", 0.574, 0.8077, 0.7081], ["O", 0.4998, 0.9984, 0.6514], ["O", 0.6511, 0.8167, 0.6523], ["Sc", 0.0598, 0.5341, 0.7538], ["Sc", 0.9848, 0.3031, 0.6833], ["Sc", 0.2693, 0.6597, 0.8041], ["O", 0.3689, 0.1693, 0.9621], ["O", 0.9936, 0.4941, 0.6517], ["O", 0.6146, 0.8136, 0.7769], ["O", 0.0696, 0.6039, 0.7983], ["O", 0.6605, 0.5147, 0.6963], ["O", 0.3179, 0.6637, 0.9615], ["Sc", 0.3259, 0.3465, 0.6845], ["O", 0.1235, 0.5012, 0.7067], ["Sc", 0.4663, 0.6665, 0.7444], ["Sc", 0.6489, 0.6829, 0.9351], ["O", 0.1222, 0.0323, 0.9133], ["O", 0.3019, 0.6575, 0.6516], ["Sc", 0.2887, 0.7992, 0.9283], ["O", 0.5074, 0.5241, 0.963], ["O", 0.5183, 0.303, 0.9024], ["O", 0.3055, 0.0393, 0.7275], ["O", 0.9147, 0.6029, 0.7543], ["Sc", 0.2069, 0.1458, 0.7445], ["Sc", 0.3609, 0.0185, 0.6822], ["O", 0.0124, 0.0187, 0.9637], ["O", 0.3298, 0.266, 0.7839], ["Ta", 0.6043, 0.663, 0.6847], ["Ta", 0.9576, 0.9957, 0.6965], ["O", 0.8262, 0.7291, 0.9061], ["O", 0.9808, 0.4906, 0.964], ["O", 0.1611, 0.3385, 0.6536], ["O", 0.6841, 0.3469, 0.6503], ["O", 0.4961, 0.5111, 0.6518], ["O", 0.512, 0.0038, 0.962], ["O", 0.0269, 0.9398, 0.7297], ["O", 0.6224, 0.6016, 0.7455], ["Ta", 0.5186, 0.4077, 0.7637], ["Ta", 0.4312, 0.3893, 0.8806], ["O", 0.6096, 0.8265, 0.9074], ["O", 0.55, 0.0651, 0.7077], ["O", 0.6888, 0.1797, 0.9181], ["O", 0.989, 0.6526, 0.6947], ["O", 0.3807, 0.3278, 0.7282], ["Sc", 0.6461, 0.9878, 0.6808], ["O", 0.674, 0.3232, 0.9621], ["O", 0.1735, 0.3215, 0.9623], ["O", 0.6101, 0.8217, 0.8356]]}, "structure_after_r2scan": {"lattice_angstrom": [[9.228, 5.328, 0.0], [-9.228, 5.328, 0.0], [0.0, 0.0, 44.557]], "sites_fractional": [["Si", 0.996, 0.4961, 0.6137], ["Si", 0.1667, 0.832, 0.6159], ["Si", 0.9965, 0.9955, 0.6168], ["Si", 0.1632, 0.3318, 0.6164], ["Si", 0.3258, 0.6619, 0.6149], ["Si", 0.3327, 0.1664, 0.6177], ["Si", 0.4974, 0.4989, 0.6145], ["Si", 0.6614, 0.8269, 0.6144], ["Si", 0.4975, 0.9974, 0.6145], ["Si", 0.6664, 0.3318, 0.614], ["Si", 0.829, 0.6613, 0.6142], ["Si", 0.8291, 0.1632, 0.6152], ["C", 0.1624, 0.6647, 0.6006], ["C", 0.3315, 0.0003, 0.6018], ["C", 0.1644, 0.1641, 0.6031], ["C", 0.3297, 0.4971, 0.6012], ["C", 0.4957, 0.8293, 0.6012], ["C", 0.4974, 0.3314, 0.6018], ["C", 0.6639, 0.664, 0.6003], ["C", 0.8303, 0.9958, 0.6019], ["C", 0.664, 0.1637, 0.6006], ["C", 0.8319, 0.4976, 0.5997], ["C", 0.9985, 0.8312, 0.6022], ["C", 0.9973, 0.3298, 0.6012], ["Si", 0.1657, 0.6665, 0.5585], ["Si", 0.3329, 0.0005, 0.559], ["Si", 0.1664, 0.1661, 0.5596], ["Si", 0.3324, 0.4993, 0.5588], ["Si", 0.4991, 0.8323, 0.5587], ["Si", 0.499, 0.3325, 0.5589], ["Si", 0.666, 0.6662, 0.5583], ["Si", 0.833, 0.9992, 0.559], ["Si", 0.6663, 0.1661, 0.5585], ["Si", 0.8333, 0.4997, 0.558], ["Si", 0.0, 0.8331, 0.5591], ["Si", 0.9996, 0.3326, 0.5587], ["C", 0.1667, 0.5, 0.5445], ["C", 0.3333, 0.8333, 0.5445], ["C", 0.1667, 1.0, 0.5445], ["C", 0.3333, 0.3333, 0.5445], ["C", 0.5, 0.6667, 0.5445], ["C", 0.5, 0.1667, 0.5445], ["C", 0.6667, 0.5, 0.5445], ["C", 0.8333, 0.8333, 0.5445], ["C", 0.6667, 1.0, 0.5445], ["C", 0.8333, 0.3333, 0.5445], ["C", 0.0, 0.6667, 0.5445], ["C", 0.0, 0.1667, 0.5445], ["Si", 0.1667, 0.5, 0.502], ["Si", 0.3333, 0.8333, 0.502], ["Si", 0.1667, 1.0, 0.502], ["Si", 0.3333, 0.3333, 0.502], ["Si", 0.5, 0.6667, 0.502], ["Si", 0.5, 0.1667, 0.502], ["Si", 0.6667, 0.5, 0.502], ["Si", 0.8333, 0.8333, 0.502], ["Si", 0.6667, 1.0, 0.502], ["Si", 0.8333, 0.3333, 0.502], ["Si", 0.0, 0.6667, 0.502], ["Si", 0.0, 0.1667, 0.502], ["C", 0.1667, 0.6667, 0.4879], ["C", 0.3333, 0.0, 0.4879], ["C", 0.1667, 0.1667, 0.4879], ["C", 0.3333, 0.5, 0.4879], ["C", 0.5, 0.8333, 0.4879], ["C", 0.5, 0.3333, 0.4879], ["C", 0.6667, 0.6667, 0.4879], ["C", 0.8333, 0.0, 0.4879], ["C", 0.6667, 0.1667, 0.4879], ["C", 0.8333, 0.5, 0.4879], ["C", 0.0, 0.8333, 0.4879], ["C", 0.0, 0.3333, 0.4879], ["Si", 0.1667, 0.6667, 0.4455], ["Si", 0.3333, 0.0, 0.4455], ["Si", 0.1667, 0.1667, 0.4455], ["Si", 0.3333, 0.5, 0.4455], ["Si", 0.5, 0.8333, 0.4455], ["Si", 0.5, 0.3333, 0.4455], ["Si", 0.6667, 0.6667, 0.4455], ["Si", 0.8333, 0.0, 0.4455], ["Si", 0.6667, 0.1667, 0.4455], ["Si", 0.8333, 0.5, 0.4455], ["Si", 0.0, 0.8333, 0.4455], ["Si", 0.0, 0.3333, 0.4455], ["C", 1.0, 0.5, 0.4315], ["C", 0.1667, 0.8333, 0.4315], ["C", 0.0, 0.0, 0.4315], ["C", 0.1667, 0.3333, 0.4315], ["C", 0.3333, 0.6667, 0.4315], ["C", 0.3333, 0.1667, 0.4315], ["C", 0.5, 0.5, 0.4315], ["C", 0.6667, 0.8333, 0.4315], ["C", 0.5, 1.0, 0.4315], ["C", 0.6667, 0.3333, 0.4315], ["C", 0.8333, 0.6667, 0.4315], ["C", 0.8333, 0.1667, 0.4315], ["Si", 1.0, 0.5, 0.389], ["Si", 0.1667, 0.8333, 0.389], ["Si", 0.0, 0.0, 0.389], ["Si", 0.1667, 0.3333, 0.389], ["Si", 0.3333, 0.6667, 0.389], ["Si", 0.3333, 0.1667, 0.389], ["Si", 0.5, 0.5, 0.389], ["Si", 0.6667, 0.8333, 0.389], ["Si", 0.5, 1.0, 0.389], ["Si", 0.6667, 0.3333, 0.389], ["Si", 0.8333, 0.6667, 0.389], ["Si", 0.8333, 0.1667, 0.389], ["C", 0.1667, 0.6667, 0.3748], ["C", 0.3333, 0.0, 0.3748], ["C", 0.1667, 0.1667, 0.3748], ["C", 0.3333, 0.5, 0.3748], ["C", 0.5, 0.8333, 0.3748], ["C", 0.5, 0.3333, 0.3748], ["C", 0.6667, 0.6667, 0.3748], ["C", 0.8333, 0.0, 0.3748], ["C", 0.6667, 0.1667, 0.3748], ["C", 0.8333, 0.5, 0.3748], ["C", 0.0, 0.8333, 0.3748], ["C", 0.0, 0.3333, 0.3748], ["H", 0.1667, 0.6667, 0.3508], ["H", 0.3333, 0.0, 0.3508], ["H", 0.1667, 0.1667, 0.3508], ["H", 0.3333, 0.5, 0.3508], ["H", 0.5, 0.8333, 0.3508], ["H", 0.5, 0.3333, 0.3508], ["H", 0.6667, 0.6667, 0.3508], ["H", 0.8333, 0.0, 0.3508], ["H", 0.6667, 0.1667, 0.3508], ["H", 0.8333, 0.5, 0.3508], ["H", 0.0, 0.8333, 0.3508], ["H", 0.0, 0.3333, 0.3508], ["Si", 0.9997, 0.501, 0.0003], ["Si", 0.169, 0.8347, 0.9997], ["Si", 0.0048, 0.0055, 0.0007], ["Si", 0.1702, 0.3326, 0.9997], ["Si", 0.3321, 0.667, 0.9993], ["Si", 0.3417, 0.1683, 0.9988], ["Si", 0.5013, 0.5061, 0.9992], ["Si", 0.6704, 0.8361, 0.001], ["Si", 0.5052, 0.0012, 0.0], ["Si", 0.6694, 0.3344, 0.9989], ["Si", 0.8349, 0.6723, 0.9992], ["Si", 0.8362, 0.17, 0.0011], ["C", 0.1668, 0.6677, 0.0137], ["C", 0.337, 0.0006, 0.0135], ["C", 0.1735, 0.1687, 0.0137], ["C", 0.3333, 0.5013, 0.0137], ["C", 0.5009, 0.8331, 0.0137], ["C", 0.5037, 0.3378, 0.0127], ["C", 0.6686, 0.6689, 0.0143], ["C", 0.8369, 0.0035, 0.0144], ["C", 0.669, 0.1689, 0.0145], ["C", 0.8337, 0.5031, 0.0132], ["C", 0.003, 0.8368, 0.0137], ["C", 0.0041, 0.3356, 0.014], ["Si", 0.1665, 0.6667, 0.0563], ["Si", 0.3338, 0.0, 0.0561], ["Si", 0.1684, 0.1671, 0.0563], ["Si", 0.333, 0.5001, 0.0562], ["Si", 0.4998, 0.833, 0.0563], ["Si", 0.5007, 0.3342, 0.0558], ["Si", 0.6668, 0.6666, 0.0564], ["Si", 0.8339, 0.0005, 0.0567], ["Si", 0.6668, 0.167, 0.0565], ["Si", 0.8328, 0.5005, 0.056], ["Si", 0.0004, 0.8338, 0.0562], ["Si", 0.001, 0.3339, 0.0564], ["C", 0.1667, 0.5, 0.0705], ["C", 0.3333, 0.8333, 0.0705], ["C", 0.1667, 1.0, 0.0705], ["C", 0.3333, 0.3333, 0.0705], ["C", 0.5, 0.6667, 0.0705], ["C", 0.5, 0.1667, 0.0705], ["C", 0.6667, 0.5, 0.0705], ["C", 0.8333, 0.8333, 0.0705], ["C", 0.6667, 1.0, 0.0705], ["C", 0.8333, 0.3333, 0.0705], ["C", 0.0, 0.6667, 0.0705], ["C", 0.0, 0.1667, 0.0705], ["Si", 0.1667, 0.5, 0.113], ["Si", 0.3333, 0.8333, 0.113], ["Si", 0.1667, 1.0, 0.113], ["Si", 0.3333, 0.3333, 0.113], ["Si", 0.5, 0.6667, 0.113], ["Si", 0.5, 0.1667, 0.113], ["Si", 0.6667, 0.5, 0.113], ["Si", 0.8333, 0.8333, 0.113], ["Si", 0.6667, 1.0, 0.113], ["Si", 0.8333, 0.3333, 0.113], ["Si", 0.0, 0.6667, 0.113], ["Si", 0.0, 0.1667, 0.113], ["C", 0.1667, 0.6667, 0.1272], ["C", 0.3333, 0.0, 0.1272], ["C", 0.1667, 0.1667, 0.1272], ["C", 0.3333, 0.5, 0.1272], ["C", 0.5, 0.8333, 0.1272], ["C", 0.5, 0.3333, 0.1272], ["C", 0.6667, 0.6667, 0.1272], ["C", 0.8333, 0.0, 0.1272], ["C", 0.6667, 0.1667, 0.1272], ["C", 0.8333, 0.5, 0.1272], ["C", 0.0, 0.8333, 0.1272], ["C", 0.0, 0.3333, 0.1272], ["Si", 0.1667, 0.6667, 0.1695], ["Si", 0.3333, 0.0, 0.1695], ["Si", 0.1667, 0.1667, 0.1695], ["Si", 0.3333, 0.5, 0.1695], ["Si", 0.5, 0.8333, 0.1695], ["Si", 0.5, 0.3333, 0.1695], ["Si", 0.6667, 0.6667, 0.1695], ["Si", 0.8333, 0.0, 0.1695], ["Si", 0.6667, 0.1667, 0.1695], ["Si", 0.8333, 0.5, 0.1695], ["Si", 0.0, 0.8333, 0.1695], ["Si", 0.0, 0.3333, 0.1695], ["C", 1.0, 0.5, 0.1835], ["C", 0.1667, 0.8333, 0.1835], ["C", 0.0, 0.0, 0.1835], ["C", 0.1667, 0.3333, 0.1835], ["C", 0.3333, 0.6667, 0.1835], ["C", 0.3333, 0.1667, 0.1835], ["C", 0.5, 0.5, 0.1835], ["C", 0.6667, 0.8333, 0.1835], ["C", 0.5, 1.0, 0.1835], ["C", 0.6667, 0.3333, 0.1835], ["C", 0.8333, 0.6667, 0.1835], ["C", 0.8333, 0.1667, 0.1835], ["Si", 1.0, 0.5, 0.226], ["Si", 0.1667, 0.8333, 0.226], ["Si", 0.0, 0.0, 0.226], ["Si", 0.1667, 0.3333, 0.226], ["Si", 0.3333, 0.6667, 0.226], ["Si", 0.3333, 0.1667, 0.226], ["Si", 0.5, 0.5, 0.226], ["Si", 0.6667, 0.8333, 0.226], ["Si", 0.5, 1.0, 0.226], ["Si", 0.6667, 0.3333, 0.226], ["Si", 0.8333, 0.6667, 0.226], ["Si", 0.8333, 0.1667, 0.226], ["C", 0.1667, 0.6667, 0.2402], ["C", 0.3333, 0.0, 0.2402], ["C", 0.1667, 0.1667, 0.2402], ["C", 0.3333, 0.5, 0.2402], ["C", 0.5, 0.8333, 0.2402], ["C", 0.5, 0.3333, 0.2402], ["C", 0.6667, 0.6667, 0.2402], ["C", 0.8333, 0.0, 0.2402], ["C", 0.6667, 0.1667, 0.2402], ["C", 0.8333, 0.5, 0.2402], ["C", 0.0, 0.8333, 0.2402], ["C", 0.0, 0.3333, 0.2402], ["H", 0.1667, 0.6667, 0.2642], ["H", 0.3333, 0.0, 0.2642], ["H", 0.1667, 0.1667, 0.2642], ["H", 0.3333, 0.5, 0.2642], ["H", 0.5, 0.8333, 0.2642], ["H", 0.5, 0.3333, 0.2642], ["H", 0.6667, 0.6667, 0.2642], ["H", 0.8333, 0.0, 0.2642], ["H", 0.6667, 0.1667, 0.2642], ["H", 0.8333, 0.5, 0.2642], ["H", 0.0, 0.8333, 0.2642], ["H", 0.0, 0.3333, 0.2642], ["O", 0.8433, 0.0787, 0.7046], ["O", 0.5544, 0.5429, 0.8549], ["O", 0.5823, 0.029, 0.7656], ["Ta", 0.9705, 0.2192, 0.7894], ["O", 0.2531, 0.3205, 0.9042], ["O", 0.8115, 0.6416, 0.6503], ["O", 0.6461, 0.4675, 0.7991], ["O", 0.1662, 0.8311, 0.9626], ["O", 0.0149, 0.1095, 0.7664], ["O", 0.3087, 0.5354, 0.8373], ["O", 0.0222, 0.3345, 0.918], ["Sc", 0.7078, 0.2019, 0.737], ["O", 0.1235, 0.1877, 0.7028], ["O", 0.825, 0.3407, 0.7007], ["Ta", 0.2774, 0.3682, 0.8147], ["O", 0.3929, 0.9831, 0.9129], ["Sc", 0.8752, 0.5838, 0.8003], ["Sc", 0.0215, 0.8557, 0.9366], ["O", 0.3383, 0.1707, 0.6555], ["O", 0.8383, 0.7441, 0.7905], ["O", 0.4202, 0.5448, 0.702], ["O", 0.6106, 0.3019, 0.7503], ["Sc", 0.4937, 0.693, 0.8738], ["O", 0.9032, 0.6263, 0.8458], ["Ta", 0.1633, 0.6556, 0.6801], ["Ta", 0.8053, 0.4884, 0.679], ["O", 0.7993, 0.7912, 0.7008], ["O", 0.4938, 0.5467, 0.9072], ["O", 0.9004, 0.3104, 0.7607], ["Ta", 0.5006, 0.1527, 0.9334], ["O", 0.8399, 0.1768, 0.9641], ["O", 0.4328, 0.528, 0.7871], ["Sc", 0.8514, 0.7318, 0.7453], ["O", 0.8396, 0.4548, 0.9048], ["O", 0.8883, 0.0543, 0.9148], ["Ta", 0.6022, 0.9329, 0.8027], ["O", 0.3038, 0.6969, 0.7573], ["O", 0.1571, 0.4122, 0.783], ["Sc", 0.635, 0.6572, 0.8099], ["O", 0.0929, 0.7431, 0.9054], ["Sc", 0.6933, 0.9913, 0.9327], ["O", 0.7862, 0.1073, 0.8094], ["Ta", 0.9148, 0.6343, 0.8864], ["O", 0.679, 0.8431, 0.9643], ["O", 0.0817, 0.2365, 0.8248], ["O", 0.3334, 0.2767, 0.8456], ["Sc", 0.3965, 0.9217, 0.7417], ["O", 0.2993, 0.8094, 0.7024], ["O", 0.1834, 0.834, 0.6529], ["Ta", 0.8689, 0.3395, 0.9347], ["O", 0.9908, 0.9877, 0.6542], ["O", 0.8256, 0.1577, 0.6519], ["Sc", 0.3158, 0.5042, 0.9329], ["O", 0.8361, 0.6929, 0.9625], ["O", 0.3145, 0.6475, 0.9026], ["Ta", 0.074, 0.1648, 0.928], ["O", 0.4066, 0.8637, 0.8117], ["O", 0.573, 0.8013, 0.7081], ["O", 0.4988, 0.9953, 0.6513], ["O", 0.6488, 0.8133, 0.6519], ["Sc", 0.0613, 0.5243, 0.7535], ["Sc", 0.9825, 0.2957, 0.683], ["Sc", 0.2703, 0.6497, 0.8039], ["O", 0.3678, 0.1651, 0.962], ["O", 0.9917, 0.4924, 0.6513], ["O", 0.6131, 0.8009, 0.7771], ["O", 0.0705, 0.5935, 0.7979], ["O", 0.6596, 0.5093, 0.6966], ["O", 0.3199, 0.6623, 0.9624], ["Sc", 0.3244, 0.3409, 0.6842], ["O", 0.1227, 0.495, 0.7059], ["Sc", 0.4678, 0.6568, 0.7443], ["Sc", 0.6619, 0.6855, 0.9351], ["O", 0.131, 0.0393, 0.9133], ["O", 0.301, 0.6528, 0.6513], ["Sc", 0.2803, 0.7793, 0.9282], ["O", 0.4985, 0.5267, 0.9628], ["O", 0.5107, 0.2838, 0.9016], ["O", 0.3068, 0.0337, 0.7274], ["O", 0.9165, 0.5936, 0.7539], ["Sc", 0.2059, 0.1378, 0.7443], ["Sc", 0.3586, 0.0124, 0.6819], ["O", 0.0153, 0.0176, 0.9637], ["O", 0.3293, 0.2552, 0.784], ["Ta", 0.605, 0.6582, 0.6839], ["Ta", 0.957, 0.9897, 0.6964], ["O", 0.8352, 0.7333, 0.9053], ["O", 0.984, 0.4874, 0.9635], ["O", 0.1595, 0.3343, 0.6535], ["O", 0.6817, 0.3419, 0.6502], ["O", 0.4935, 0.5054, 0.6515], ["O", 0.5173, 0.0049, 0.963], ["O", 0.0268, 0.9311, 0.7291], ["O", 0.6222, 0.5911, 0.7465], ["Ta", 0.5179, 0.396, 0.7638], ["Ta", 0.4286, 0.3761, 0.8806], ["O", 0.6141, 0.8194, 0.9075], ["O", 0.5479, 0.0559, 0.7075], ["O", 0.6872, 0.173, 0.9181], ["O", 0.9865, 0.6465, 0.6944], ["O", 0.379, 0.3211, 0.7282], ["Sc", 0.6452, 0.982, 0.6802], ["O", 0.6725, 0.3192, 0.9618], ["O", 0.1761, 0.3218, 0.9625], ["O", 0.6107, 0.8113, 0.8355]]}, "definitions": "The barrier for holes is the channel's valence edge less the insulator's, and that for electrons is the insulator's conduction edge less the channel's. By our own rule, the glass's valence edge passes over one filled level for every 20 anions, which in oxides usually puts it 0.2 to 0.7 eV under the highest, and with nitrogen can put it further. Its conduction edge passes over up to as many empty levels that are spread over fewer than ten atoms.", "run_times": ["r²SCAN and HSE06 on the channel's crystal (8 atoms): 8 s on 16 vCPUs (Intel Xeon).", "melt, quench and vibrations of the glass with PET-MAD, 6 runs (104 atoms): 848 to 2,731 s each on 4 vCPUs (AMD EPYC, Intel Xeon).", "r²SCAN relaxation of the glass in the DFT code, 6 runs (104 atoms): 116 to 658 s each on 16 vCPUs (AMD EPYC, Intel Xeon).", "levels of the glass in the DFT code, once with HSE06 and twice with dielectric-dependent PBE0, 6 runs (104 atoms): 251 to 586 s each on 16 vCPUs (AMD EPYC, Intel Xeon).", "melt and quench of the insulator on the channel with PET-MAD, 10 runs (273 atoms): 531 to 1,534 s each on 16 vCPUs (AMD EPYC, Intel Xeon).", "r²SCAN relaxation of the stack in the DFT code, 10 runs (369 atoms): 210 to 668 s each on 16 vCPUs (Intel Xeon)."]}